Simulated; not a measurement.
{"material": "amorphous SiO₂/largely crystalline HfO₂ with an oxide layer of 75% Ho and 25% U", "family": "dipole layers between amorphous silica and largely crystalline hafnia", "design": {"dopant": "U", "codopant": "Ho", "share": 75}, "added_cations_1e14_per_cm2": {"Ho": 5.44, "U": 1.81}, "method": "Learned potentials made this structure. NEP89 quenched the two films, and PET-MAD relaxed them, and then, with every mass set to 25 u, melted the middle of the stack at 5000 K, held it at 3200 K for 4.5 ps, cooled it to 1400 K in 9 ps and then to 100 K, and relaxed it. r²SCAN in our DFT code at 500 eV (PAW, Γ point, dipole correction) then relaxed it for up to 12 steps, towards 0.12 eV/Å. Atoms tagged 0 stayed where the potentials put them, and those tagged 2 moved as one body. The undoped stacks' and crystalline oxides' values were calculated beforehand in our DFT code, with the same PAW files. A threshold shift is the vacuum step of a blank, which is the same stack with a layer of HfO₂, less this stack's. The learned potential is poor for open 4f shells, so it melted Y in place of Ho, and only the DFT relaxation tells the two apart. There Ho is trivalent, with its 4f electrons held in the core, so their levels are left out of the gap.", "check_against_measurements": "This method missed its check: for six elements, differences between mean shifts were 0.32 V off, where 0.25 was allowed and predicting no change gives 0.44. That supports a large change's direction, and not its size. The other quantities are unchecked. No measured shift was compared for Ho. No measured shift was compared for U.", "limits": "There is no silicon channel, gate metal or fixed charge, and the layer was put at the interface by hand. The potentials have no explicit long-range electrostatics. PET-MAD's energies favour large dipoles more than r²SCAN's do, so it probably exaggerates differences between layers. The slab's free faces can set its gap. The melt's height is fixed by an assumed volume for each oxide, which the added thickness mostly repeats.", "note": "This is one small glass. Its step scatters from glass to glass by 0.6 to 1.2 V, depending on the layer, so only the mean of many is a prediction. A state's shares are as our DFT code divides it among the atoms, and another division would give other shares.", "caution": "Some of these results are doubtful; see the notes after them.", "zero_of_the_shifts": "The blank only adds HfO₂ to HfO₂, which should shift nothing, yet its vacuum step lies 0.26 ± 0.05 V from that of the stack with no layer, for an unknown cause. So the zero of these shifts is unsure by about that much, and those from the blank were mostly more negative than the measured ones. This layer's mean shift is negative from the blank and positive from the stack with no layer, so the calculation doesn't show which way it moves a threshold.", "threshold_shift_of_all_cells_V": {"mean": -0.225, "standard_error": 0.073, "cells": 126, "mean_from_the_stack_with_no_layer": 0.042}, "r2SCAN": {"vacuum_step_hafnia_less_silica_eV": -0.784, "slab_gap_eV": 1.006, "highest_filled_state_shares": {"Si": 0.0, "O": 0.96, "Hf": 0.04, "Ho": 0.0, "U": 0.0}, "lowest_empty_state_shares": {"Si": 0.0, "O": 0.09, "Hf": 0.0, "Ho": 0.0, "U": 0.91}, "threshold_shift_V": -0.457, "largest_force_left_eV_per_angstrom": 0.087, "dopants": {"Ho": {"effective_coordination_number": 5.76, "oxygen_bond_angstrom": 2.294, "share_of_its_oxygens_on_Si": 0.41, "share_of_its_oxygens_on_Hf": 0.62}, "U": {"effective_coordination_number": 4.68, "oxygen_bond_angstrom": 2.038, "share_of_its_oxygens_on_Si": 0.45, "share_of_its_oxygens_on_Hf": 0.45}}, "Si_O_Si_bridges": 40, "oxygens_on_one_Si": 16, "O_O_bonds": 0}, "structure_from_the_learned_potentials": {"cell_angstrom": [10.5, 10.5, 29.0], "elements": "Si Si O O O O Si Si O Si Si Si O O Si O O O O O Si Si Si O Si Si O O Si Si O Si O O O O O Si Si O O O O O O O O O O O Si O Si O O O Si O O O Si O O O O O O O O Si Si O O O O O Hf Hf Hf O O O Hf O O O O O Hf O Hf O Hf O O O O Hf O O Hf O Hf Hf Hf O O Hf Hf O Hf O O O O O Hf O O O O O Hf Hf Hf O Hf O Hf O O O O O O Hf O O O O O Hf O Hf O Ho Ho O O O Ho O O U O O O O O Ho O O O O Ho Ho U", "tags": "11101110100010000010101010011111000100001110011001001010010111100110010111211111121212222121212112221222111211222212111221212112221111222222112111111111111111111111111", "positions_angstrom": [[0.215, 0.432, 10.748], [8.278, 0.909, 9.002], [1.78, 5.661, 9.321], [2.651, 1.291, 7.045], [7.459, 0.328, 12.683], [4.928, 1.187, 14.005], [2.308, 3.334, 12.464], [8.625, 1.405, 5.935], [6.896, 4.79, 14.098], [2.862, 2.906, 6.975], [1.826, 6.92, 8.328], [10.411, 3.842, 5.886], [1.728, 5.244, 15.574], [6.499, 3.457, 7.209], [7.624, 4.631, 7.253], [4.256, 3.054, 6.054], [7.015, 5.874, 6.429], [8.949, 10.359, 5.513], [2.721, 1.807, 12.676], [7.37, 8.236, 5.387], [8.996, 0.57, 13.154], [3.783, 0.12, 7.082], [2.939, 4.626, 9.759], [3.461, 9.398, 6.051], [3.76, 0.599, 12.984], [7.291, 8.768, 8.593], [8.755, 1.414, 7.579], [3.43, 3.157, 15.848], [7.995, 4.986, 15.291], [7.802, 3.88, 10.161], [0.643, 2.502, 16.285], [3.73, 7.041, 11.623], [2.096, 7.242, 5.182], [6.136, 8.044, 7.703], [7.091, 1.838, 5.449], [5.209, 7.256, 12.333], [9.135, 4.276, 6.798], [0.604, 6.722, 5.669], [6.324, 7.329, 6.24], [3.176, 3.6, 8.434], [0.247, 2.048, 10.832], [10.164, 10.427, 12.203], [7.89, 2.271, 9.764], [7.843, 4.937, 8.816], [9.776, 2.42, 5.304], [7.292, 8.206, 10.089], [1.568, 8.364, 8.985], [1.421, 3.504, 6.469], [3.222, 7.095, 7.505], [9.212, 4.184, 10.998], [3.409, 7.758, 6.027], [8.639, 8.682, 7.634], [3.084, 4.491, 15.085], [4.869, 7.239, 5.518], [2.541, 3.592, 10.9], [10.0, 7.893, 5.404], [8.78, 8.806, 5.986], [1.712, 10.403, 10.401], [7.026, 10.352, 8.841], [4.269, 5.687, 15.242], [10.036, 3.092, 11.843], [6.656, 3.799, 11.306], [0.73, 3.655, 12.781], [5.224, 0.85, 6.858], [3.758, 9.966, 8.543], [9.423, 5.783, 15.121], [3.877, 5.71, 10.632], [0.204, 5.249, 5.049], [0.657, 6.54, 7.287], [2.704, 9.331, 9.651], [5.748, 2.313, 6.337], [9.522, 0.105, 9.697], [3.88, 6.036, 20.249], [6.36, 2.51, 20.339], [8.049, 2.502, 23.946], [2.136, 9.394, 16.413], [7.612, 6.031, 18.54], [5.078, 4.202, 19.758], [5.016, 7.782, 19.814], [3.66, 7.626, 18.248], [1.364, 0.653, 18.275], [2.799, 6.006, 23.939], [10.23, 7.75, 19.79], [10.491, 2.504, 23.889], [1.059, 2.541, 20.279], [8.051, 6.0, 23.941], [2.793, 9.505, 23.943], [10.445, 7.757, 21.932], [9.196, 7.753, 23.518], [9.247, 0.197, 14.676], [6.609, 9.501, 22.418], [9.17, 2.468, 19.55], [9.197, 0.75, 23.521], [1.11, 5.953, 20.311], [7.722, 4.248, 22.129], [8.941, 7.797, 17.911], [9.142, 9.507, 19.958], [3.943, 0.752, 23.519], [5.195, 0.751, 21.934], [7.724, 0.749, 22.132], [0.048, 4.356, 16.372], [5.196, 7.75, 21.932], [3.943, 7.754, 23.516], [3.945, 4.253, 23.52], [10.388, 0.797, 19.712], [6.442, 9.502, 20.279], [1.133, 7.63, 18.352], [1.36, 6.006, 22.412], [2.288, 8.394, 14.597], [6.38, 5.995, 20.24], [6.609, 6.0, 22.417], [7.723, 7.753, 22.13], [5.195, 4.252, 21.936], [10.446, 0.752, 21.933], [1.163, 9.442, 20.225], [10.492, 6.005, 23.886], [2.519, 6.009, 18.788], [6.471, 0.668, 18.234], [8.547, 3.556, 15.796], [2.473, 7.757, 22.124], [2.474, 0.756, 22.127], [4.045, 0.625, 17.117], [6.608, 2.498, 22.419], [7.71, 9.466, 18.518], [1.357, 9.506, 22.413], [9.213, 0.411, 17.803], [5.201, 0.834, 19.856], [10.487, 9.506, 23.888], [1.36, 2.505, 22.415], [2.798, 2.505, 23.944], [9.069, 6.053, 19.987], [4.586, 8.446, 15.093], [6.449, 7.764, 18.402], [9.167, 4.608, 17.956], [5.234, 9.501, 23.886], [9.196, 4.25, 23.516], [5.24, 2.501, 23.892], [5.242, 6.005, 23.892], [8.044, 9.502, 23.951], [2.474, 4.255, 22.129], [3.97, 2.344, 19.53], [10.283, 4.205, 19.78], [10.446, 4.251, 21.93], [2.374, 9.288, 18.428], [2.762, 10.036, 13.706], [6.304, 9.146, 11.712], [0.323, 0.358, 16.202], [3.176, 4.266, 13.452], [1.134, 4.428, 18.182], [3.564, 8.335, 10.612], [6.634, 2.631, 13.14], [9.0, 2.27, 12.864], [6.525, 4.288, 18.31], [5.571, 0.237, 16.016], [6.691, 1.779, 15.784], [3.741, 4.527, 18.239], [7.21, 6.138, 16.223], [7.196, 7.899, 13.939], [4.627, 0.029, 11.765], [7.826, 2.55, 17.794], [0.347, 8.469, 14.851], [7.129, 9.424, 16.331], [3.95, 9.675, 19.693], [2.726, 7.177, 12.898], [2.624, 2.62, 17.796], [8.906, 7.994, 15.567], [5.686, 6.837, 14.522]]}, "structure_after_r2SCAN": {"cell_angstrom": [10.5, 10.5, 29.0], "elements": "Si Si O O O O Si Si O Si Si Si O O Si O O O O O Si Si Si O Si Si O O Si Si O Si O O O O O Si Si O O O O O O O O O O O Si O Si O O O Si O O O Si O O O O O O O O Si Si O O O O O Hf Hf Hf O O O Hf O O O O O Hf O Hf O Hf O O O O Hf O O Hf O Hf Hf Hf O O Hf Hf O Hf O O O O O Hf O O O O O Hf Hf Hf O Hf O Hf O O O O O O Hf O O O O O Hf O Hf O Ho Ho O O O Ho O O U O O O O O Ho O O O O Ho Ho U", "tags": "11101110100010000010101010011111000100001110011001001010010111100110010111211111121212222121212112221222111211222212111221212112221111222222112111111111111111111111111", "positions_angstrom": [[0.284, 0.453, 10.638], [8.293, 0.906, 8.998], [1.794, 5.668, 9.335], [2.651, 1.291, 7.045], [7.558, 0.34, 12.583], [5.004, 1.066, 13.827], [2.411, 3.306, 12.378], [8.625, 1.405, 5.935], [7.326, 4.959, 13.664], [2.862, 2.906, 6.975], [1.826, 6.92, 8.328], [10.411, 3.842, 5.886], [2.285, 5.447, 15.272], [6.499, 3.457, 7.209], [7.624, 4.631, 7.253], [4.256, 3.054, 6.054], [7.015, 5.874, 6.429], [8.949, 10.359, 5.513], [2.728, 1.753, 12.64], [7.37, 8.236, 5.387], [9.11, 0.551, 13.032], [3.783, 0.12, 7.082], [2.981, 4.633, 9.7], [3.461, 9.398, 6.051], [3.885, 0.61, 12.675], [7.291, 8.768, 8.593], [8.755, 1.414, 7.579], [3.805, 3.147, 15.564], [8.485, 5.122, 14.806], [7.839, 3.891, 10.14], [1.008, 2.618, 15.76], [3.931, 6.988, 11.429], [2.096, 7.242, 5.182], [6.136, 8.044, 7.703], [7.091, 1.838, 5.449], [5.444, 7.227, 12.048], [9.135, 4.276, 6.798], [0.604, 6.722, 5.669], [6.324, 7.329, 6.24], [3.176, 3.6, 8.434], [0.319, 2.07, 10.742], [10.254, 10.407, 12.075], [7.943, 2.26, 9.788], [7.843, 4.937, 8.816], [9.776, 2.42, 5.304], [7.365, 8.193, 10.067], [1.589, 8.341, 9.033], [1.421, 3.504, 6.469], [3.222, 7.095, 7.505], [9.257, 4.19, 10.974], [3.409, 7.758, 6.027], [8.639, 8.682, 7.634], [3.543, 4.511, 14.819], [4.869, 7.239, 5.518], [2.607, 3.581, 10.827], [10.0, 7.893, 5.404], [8.78, 8.806, 5.986], [1.786, 10.438, 10.334], [7.026, 10.352, 8.841], [4.848, 5.553, 14.893], [10.129, 3.104, 11.775], [6.658, 3.825, 11.223], [0.838, 3.662, 12.722], [5.224, 0.85, 6.858], [3.758, 9.966, 8.543], [9.907, 5.907, 14.605], [4.033, 5.692, 10.416], [0.204, 5.249, 5.049], [0.657, 6.54, 7.287], [2.745, 9.319, 9.637], [5.748, 2.313, 6.337], [9.573, 0.106, 9.62], [4.442, 6.232, 19.636], [6.962, 2.647, 19.652], [8.669, 2.682, 23.343], [2.828, 9.708, 15.857], [8.159, 6.213, 17.994], [5.625, 4.39, 19.194], [5.57, 7.947, 19.252], [4.239, 7.832, 17.64], [1.811, 0.783, 17.716], [3.419, 6.187, 23.336], [10.837, 7.933, 19.209], [11.11, 2.685, 23.286], [1.652, 2.712, 19.632], [8.671, 6.181, 23.338], [3.412, 9.686, 23.34], [11.064, 7.938, 21.329], [9.815, 7.934, 22.916], [9.475, 0.067, 14.499], [7.228, 9.682, 21.815], [9.721, 2.667, 19.036], [9.816, 0.931, 22.918], [1.699, 6.16, 19.698], [8.342, 4.429, 21.526], [9.474, 8.02, 17.32], [9.704, 9.656, 19.432], [4.562, 0.933, 22.916], [5.814, 0.932, 21.331], [8.344, 0.93, 21.53], [0.52, 4.478, 15.864], [5.815, 7.931, 21.329], [4.562, 7.935, 22.913], [4.565, 4.434, 22.917], [10.886, 0.968, 19.173], [7.017, 9.732, 19.681], [1.713, 7.858, 17.731], [1.979, 6.187, 21.81], [2.687, 8.354, 14.304], [6.958, 6.166, 19.668], [7.229, 6.181, 21.814], [8.343, 7.933, 21.528], [5.814, 4.432, 21.333], [11.066, 0.933, 21.33], [1.738, 9.624, 19.645], [11.111, 6.186, 23.283], [3.081, 6.198, 18.167], [6.978, 0.827, 17.629], [8.944, 3.69, 15.348], [3.092, 7.937, 21.521], [3.094, 0.936, 21.524], [4.508, 0.793, 17.156], [7.228, 2.679, 21.816], [8.27, 9.649, 18.017], [1.976, 9.686, 21.81], [9.686, 0.609, 17.321], [5.67, 1.016, 19.269], [11.107, 9.686, 23.285], [1.979, 2.685, 21.812], [3.417, 2.686, 23.341], [9.65, 6.264, 19.407], [4.972, 8.358, 14.65], [7.01, 7.947, 17.857], [9.675, 4.757, 17.437], [5.853, 9.682, 23.283], [9.816, 4.43, 22.913], [5.859, 2.682, 23.289], [5.861, 6.186, 23.289], [8.664, 9.682, 23.348], [3.093, 4.435, 21.526], [4.472, 2.592, 19.206], [10.822, 4.406, 19.228], [11.065, 4.431, 21.327], [2.979, 9.511, 17.912], [3.056, 9.8, 13.089], [6.356, 9.248, 11.552], [0.816, 0.465, 15.732], [3.446, 4.207, 13.211], [1.638, 4.587, 17.646], [3.709, 8.374, 10.554], [6.723, 2.528, 12.933], [9.111, 2.235, 12.775], [7.042, 4.497, 17.724], [5.864, 0.357, 15.74], [6.941, 1.9, 15.202], [4.249, 4.653, 17.713], [7.738, 6.318, 15.732], [7.526, 8.012, 13.465], [4.86, 0.371, 11.43], [8.313, 2.736, 17.372], [0.798, 8.613, 14.664], [7.368, 9.572, 15.808], [4.491, 9.771, 19.284], [2.974, 7.004, 12.72], [3.025, 2.756, 17.572], [9.295, 8.168, 15.073], [6.131, 6.824, 14.11]]}, "notes_on_the_results": {"known_limit": "Where our DFT code holds a lanthanide's 4f shell in the core, it uses pslibrary's PAW files with an added f projector. That projector was set by agreement with VASP, so a repeat in VASP isn't wholly independent. "}, "run_times": ["melt and quench of 2 cells with the learned potential PET-MAD, 64 runs (167 atoms): 2,405 to 5,706 s each on 4 vCPUs (AMD EPYC, Intel Xeon).", "r²SCAN relaxation in our DFT code, 128 runs (167 atoms): 357 to 2,439 s each on 16 vCPUs (AMD EPYC, Intel Xeon).", "HSE06 single point in our DFT code, 4 runs (167 atoms): 671 to 1,507 s each on 16 vCPUs (AMD EPYC, Intel Xeon)."]}